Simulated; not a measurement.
{"formula": "Li4Be3(PO4)3Br", "space_group": "P-43n", "property": "electric field gradients and quadrupole couplings", "method": {"name": "r²SCAN", "program": "dft", "known_error": "In our tests on 74 crystals, 83 quadrupole couplings of various elements lay typically 10% from the measured ones, and within 25% four times in five, though small ones can be far off."}, "notes": ["The gradients are for atoms at rest. Vzz is the tensor's principal value of largest size. A coupling is the size of eQVzz/h, for the isotope's tabulated quadrupole moment Q (Stone, IAEA, INDC(NDS)-0833, 2021).", "The remaining notes are on the crystal's structure and ground state.", "The gap in r²SCAN is typically 20 to 30% too narrow, by our tests."], "values": {"sites": {"Li": {"Vzz_1e21_V_per_m2": 0.041, "asymmetry": 0.0, "Vzz_axis": "along ⟨111⟩", "isotope": "7Li", "quadrupole_coupling_size_MHz": 0.04, "highest_NQR_line_MHz": 0.02}, "Be": {"Vzz_1e21_V_per_m2": -0.068, "asymmetry": 0.0, "isotope": "9Be", "quadrupole_coupling_size_MHz": 0.087, "highest_NQR_line_MHz": 0.044}, "P": {"Vzz_1e21_V_per_m2": -0.124, "asymmetry": 0.0}, "O": {"Vzz_1e21_V_per_m2": 9.33, "asymmetry": 0.33, "isotope": "17O", "quadrupole_coupling_size_MHz": 5.77, "highest_NQR_line_MHz": 1.7}, "Br": {"Vzz_1e21_V_per_m2": 0.0}}}, "structure": {"cell": {"a": 8.07}, "sites": [["Li", "8e", 0.1828, 0.1828, 0.1828], ["Be", "6c", 0.25, 0.5, 0], ["P", "6d", 0.25, 0, 0.5], ["O", "24i", 0.0814, 0.3639, 0.6444], ["Br", "2a", 0, 0, 0]], "relaxed_in": "r²SCAN", "starting_structure": "a calculated one from the Materials Project"}, "ground_state": {"method": "r²SCAN", "program": "dft", "energy_above_hull_meV_per_atom": 0, "magnetic_order": "none"}, "notes_on_the_results": {"notes": ["Among the atoms of Li, Vzz lies along 4 different directions."]}, "run_times": {"this_property": ["r²SCAN single point with electric field gradients (46 atoms, 5×5×5 k-mesh): 10 s on 16 vCPUs (AMD EPYC)."]}}